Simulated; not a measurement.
{"formula": "V5Zn2Ga2", "space_group": "C2/m", "property": "magnetic ground state among collinear orders", "method": {"name": "r²SCAN", "program": "dft", "known_error": "On metals of V to Ni other than oxides and halides in our tests, it told rightly whether a magnet has a net moment or is an antiferromagnet in 82 of 96, made strong magnets' net moments 14% too large on average, and gave moments to 13 of 22 that have no magnetic order. Its competing phases and elements may have used any of our builds. Put on one zero, their energies agreed within 0.13 meV per atom in nine of ten, but about one magnetic run in fifty ended in another state."}, "notes": ["The moments are spins alone, and a site's is that within a sphere whose radius is about 0.4 of its atom's shortest bond.", "A label such as V1 counts that element's sites, in the structure's order.", "Plain r²SCAN's moments in the antiferromagnetic metals that we tested were about right where the measured ones are large, but 1 to 2 μB too high where those are about 2 μB or less. Plain r²SCAN also gives moments, small or large, to many metals that have no magnetic order."], "caution": "Some of these results are doubtful; see the notes after them.", "structure": {"cell": {"a": 12.674, "b": 4.149, "c": 5.218, "beta": 112.21}, "sites": [["V", "2a", 0, 0, 0], ["V", "4i", 0.1117, 0, 0.6522], ["V", "4i", 0.4327, 0, 0.6479], ["Zn", "4i", 0.2182, 0, 0.3032], ["Ga", "4i", 0.3566, 0, 0.0415]], "relaxed_in": "r²SCAN", "starting_structure": "a calculated one from the Alexandria database"}, "values": {"magnetic_order": "antiferromagnetic", "kind_of_order_is_decided_in_this_method": true, "net_moment_μB_per_formula_unit": 0.0, "site_moments_μB": {"V1": [1.29, -1.29], "V2": [1.4, -1.4], "V3": [1.19, -1.19]}, "list_of_orders": [{"order": "the ground state's order (spins opposed in all of the V2–V3 pairs at 2.53 Å, all of the V2–V2 pairs at 2.67 Å and all of the V1–V3 pairs at 2.69 Å)", "energy_meV_per_magnetic_atom": -45}, {"order": "spins opposed in all of the V2–V3 pairs at 2.53 Å and all of the V2–V2 pairs at 2.67 Å (0.5 to 1.1 μB on only 4/5 of the V)", "energy_meV_per_magnetic_atom": -12.7}, {"order": "parallel spins (0.2 to 0.6 μB on only 4/5 of the V)", "energy_meV_per_magnetic_atom": 0}]}, "ground_state": {"method": "r²SCAN", "program": "dft", "energy_above_hull_meV_per_atom": 91}, "notes_on_the_results": {"notes": ["By their coarse meshes of k-points, the list's energies can be several meV off.", "Spins are opposed in all of the V2–V3 pairs at 2.53 Å and in all of the V2–V2 pairs at 2.67 Å.", "This is the lowest state found from 38 collinear starts. The list's distances and energies, per V, are from rougher runs with fewer k-points, on one structure close to the final one. With the two compared states relaxed and with the full k-points, this state lies 21 meV per V below the state without moments."]}}